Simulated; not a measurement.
{"formula": "VNiPt14", "space_group": "P4/mmm", "property": "orbital make-up of the electronic states", "method": {"name": "r²SCAN, with Löwdin's projections of the states", "program": "our DFT code", "known_error": "In our tests on 61 crystals, our DFT code and VASP agreed within 0.05 eV on a centre and 1 point on a share nine times in ten, but another choice of orbitals often changes a share by 10 to 60% of itself, and typically moves a centre by 0.1 eV, or by 0.3 for an early metal's d and 0.7 for a metal's p."}, "notes": ["Our DFT code projects the states on free atoms' orbitals, made orthogonal by Löwdin's method, and our own script averages over energy, so counts and shares are approximate.", "A shell's centre is the mean energy of the middle 80% of its filled states, over all its element's atoms, and its marks are the means around their 10% and 90% points. Its count includes its share of the bonds, so a formally empty shell has one too.", "Energies are from the Fermi level, and states are counted down to −12 eV, or −17 for V 3d. A shell may have gaps between its marks, so its centre is a mean and needn't be a level. Weight in a distant band can pull a mark far out, and the centre too.", "Densities of states are of both spins, and are converged to about 5%, except beside narrow peaks and in dips. Those at the Fermi level are averaged over about 0.1 eV, so beside a steep edge they take in its tail.", "The rest of the states lies in shells that aren't named, such as most elements' outer s, or in no orbital, as between the atoms. Most metals' empty p shells aren't projected on, so their neighbours' counts and shares take in part of that weight.", "These states are calculated without spin–orbit coupling, which would split Pt 5d.", "The remaining notes are on the crystal's structure and ground state.", "r²SCAN can give a metal moments that are too large, or that the real one lacks, and can choose the wrong order."], "values": {"filled_shells": {"V 3d": {"electrons_per_atom": 3.7, "centre_eV": -2.46, "lower_mark_eV": -5.8, "upper_mark_eV": -0.3}, "Ni 3d": {"electrons_per_atom": 8.7, "centre_eV": -2.1, "lower_mark_eV": -4.3, "upper_mark_eV": -0.5}, "Pt 5d": {"electrons_per_atom": 8.9, "centre_eV": -3.54, "lower_mark_eV": -6.2, "upper_mark_eV": -0.8}}, "states_at_the_fermi_level_per_eV_per_atom": 1.23, "mean_states_per_eV_per_atom_in_ranges_from_the_fermi_level": {"−1.5 to 0 eV": 1.22, "−0.3 to 0 eV": 1.29, "0 to 0.3 eV": 1.03, "0 to 1.5 eV": 0.68}, "shares_at_the_fermi_level_percent": {"Pt 5d": 81, "V 3d": 8, "Ni 3d": 6, "the rest": 6}, "states_at_the_fermi_level_per_eV_per_atom_of_its_element": {"V 3d": 1.5, "Ni 3d": 1.16, "Pt 5d": 1.13}}, "structure": {"cell": {"a": 5.509, "c": 7.85}, "sites": [["V", "1a", 0, 0, 0], ["Ni", "1c", 0.5, 0.5, 0], ["Pt", "1b", 0, 0, 0.5], ["Pt", "1d", 0.5, 0.5, 0.5], ["Pt", "2e", 0, 0.5, 0.5], ["Pt", "2f", 0, 0.5, 0], ["Pt", "8r", 0.2494, 0.2494, 0.2401]], "relaxed_in": "r²SCAN", "starting_structure": "a calculated one from the Alexandria database"}, "ground_state": {"method": "r²SCAN", "program": "our DFT code", "energy_above_hull_meV_per_atom": 19, "magnetic_order": "antiferromagnetic"}, "notes_on_the_results": {"notes": ["Within 1.5 eV of the Fermi level the density of states, per eV and atom and averaged over about 0.1 eV, is highest (1.33) at −0.70 eV. Within 1.5 eV of the Fermi level it is lowest (0.37) at +0.75 eV."]}, "run_times": {"this_property": ["Our DFT code, r²SCAN single point with density of states (32 atoms, 147 k-points, 720-point k-mesh for the density of states, spin-polarised): 2.0 min on 16 vCPUs (AMD EPYC)."]}}